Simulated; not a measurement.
{"series": "Zn0.67Mg0.33O with 4 X on cation sites, in a cell of 48 formula units, stress-free", "what_changes": "the element X", "about": "These values are gathered from the members' own records, and the series may have further members that aren't given here. A pair of members is compared in the methods that have both. The methods disagree on it if two put it in opposite orders, each by more than any stated margin, and it's otherwise too close to tell if one is within that margin. Signs are counted likewise. A percentage is null where the mean size is within the margin. Agreement between methods doesn't show that they're right.", "quantities": [{"quantity": "the rock salt phase's energy over the wurtzite phase's, in meV per formula unit", "methods_and_checks": ["DFT, from structures that the learned potential PET-MAD proposed. Each semilocal functional has its own relaxations, and any other method is a single point on those of r²SCAN+rVV10. Rock salt's cations are always quasi-random. The nearest checks against measurements follow, for r²SCAN+rVV10. The dopant's share past which rock salt is lower than wurtzite, against where it first appears in films: 33% off on 4 values (mark 25%). This missed our marks. It's 49% against 35 to 40% in AlScN, 37% against 58% in ZnMgO, and 19% against 30% in AlCrN."], "members": [{"member": "Be", "r²SCAN+rVV10": 73.1, "r²SCAN": 113.3, "PBEsol": 119.7, "LDA": 103.8, "HSE06": 153.8}, {"member": "Ca", "r²SCAN+rVV10": -18.8, "r²SCAN": 29.6, "PBEsol": 33.7, "LDA": 7.0, "HSE06": 80.9}, {"member": "Sr", "r²SCAN+rVV10": 36.7, "r²SCAN": 82.9, "PBEsol": 79.4, "LDA": 59.1, "HSE06": 129.8}], "agreement": {"margin": 2.0, "all methods": {"on_each_member's_sign": {"agree": 2, "disagree": 1}, "on_each_pair's_order": {"agree": 3, "disagree": 0}}, "r²SCAN against r²SCAN+rVV10": {"on_each_member's_sign": {"agree": 2, "disagree": 1}, "on_each_pair's_order": {"agree": 3, "disagree": 0}, "mean_difference": 44.9, "mean_absolute_difference_as_percent_of_the_mean_size": 104.8, "mean_absolute_difference_in_changes_between_members_as_percent_of_their_mean_size": 8.9}, "PBEsol against r²SCAN+rVV10": {"on_each_member's_sign": {"agree": 2, "disagree": 1}, "on_each_pair's_order": {"agree": 3, "disagree": 0}, "mean_difference": 47.3, "mean_absolute_difference_as_percent_of_the_mean_size": 110.3, "mean_absolute_difference_in_changes_between_members_as_percent_of_their_mean_size": 10.7}, "LDA against r²SCAN+rVV10": {"on_each_member's_sign": {"agree": 2, "disagree": 1}, "on_each_pair's_order": {"agree": 3, "disagree": 0}, "mean_difference": 26.3, "mean_absolute_difference_as_percent_of_the_mean_size": 61.4, "mean_absolute_difference_in_changes_between_members_as_percent_of_their_mean_size": 9.0}, "HSE06 against r²SCAN+rVV10": {"on_each_member's_sign": {"agree": 2, "disagree": 1}, "on_each_pair's_order": {"agree": 3, "disagree": 0}, "mean_difference": 91.2, "mean_absolute_difference_as_percent_of_the_mean_size": 212.7, "mean_absolute_difference_in_changes_between_members_as_percent_of_their_mean_size": 20.7}}}, {"quantity": "the wurtzite phase's gap, in eV", "methods_and_checks": ["DFT, from structures that the learned potential PET-MAD proposed. Each semilocal functional has its own relaxations, and any other method is a single point on those of r²SCAN+rVV10. The gap counts a defect's level. The nearest checks against measurements follow. The HSE06 gap, against AlScN, AlBN, AlYN and ZnMgO films: 12% off on 13 values (mark 10%); the changes are 39% off; 7 of 8 go the right way. This missed our marks."], "members": [{"member": "Be", "r²SCAN+rVV10": 2.22, "r²SCAN": 2.26, "PBEsol": 1.67, "LDA": 1.79, "HSE06": 3.53}, {"member": "Ca", "r²SCAN+rVV10": 2.2, "r²SCAN": 2.24, "PBEsol": 1.67, "LDA": 1.77, "HSE06": 3.47}, {"member": "Sr", "r²SCAN+rVV10": 2.13, "r²SCAN": 2.17, "PBEsol": 1.6, "LDA": 1.7, "HSE06": 3.4}], "agreement": {"margin": 0.03, "all methods": {"on_each_member's_sign": {"agree": 3, "disagree": 0}, "on_each_pair's_order": {"agree": 2, "disagree": 0, "too_close_to_tell": 1}}, "r²SCAN against r²SCAN+rVV10": {"on_each_member's_sign": {"agree": 3, "disagree": 0}, "on_each_pair's_order": {"agree": 2, "disagree": 0, "too_close_to_tell": 1}, "mean_difference": 0.04, "mean_absolute_difference_as_percent_of_the_mean_size": 1.8, "mean_absolute_difference_in_changes_between_members_as_percent_of_their_mean_size": 0.0}, "PBEsol against r²SCAN+rVV10": {"on_each_member's_sign": {"agree": 3, "disagree": 0}, "on_each_pair's_order": {"agree": 2, "disagree": 0, "too_close_to_tell": 1}, "mean_difference": -0.537, "mean_absolute_difference_as_percent_of_the_mean_size": 24.6, "mean_absolute_difference_in_changes_between_members_as_percent_of_their_mean_size": 22.2}, "LDA against r²SCAN+rVV10": {"on_each_member's_sign": {"agree": 3, "disagree": 0}, "on_each_pair's_order": {"agree": 2, "disagree": 0, "too_close_to_tell": 1}, "mean_difference": -0.43, "mean_absolute_difference_as_percent_of_the_mean_size": 19.7, "mean_absolute_difference_in_changes_between_members_as_percent_of_their_mean_size": 0.0}, "HSE06 against r²SCAN+rVV10": {"on_each_member's_sign": {"agree": 3, "disagree": 0}, "on_each_pair's_order": {"agree": 2, "disagree": 0, "too_close_to_tell": 1}, "mean_difference": 1.28, "mean_absolute_difference_as_percent_of_the_mean_size": 58.8, "mean_absolute_difference_in_changes_between_members_as_percent_of_their_mean_size": 44.4}}}, {"quantity": "the barrier to uniform reversal by the layered hexagonal structure, in meV per formula unit", "methods_and_checks": ["DFT, from structures that the learned potential PET-MAD proposed. Each semilocal functional has its own relaxations, and any other method is a single point on those of r²SCAN+rVV10. A barrier is its top over the starting state, so it leaves out the larger climb from any lower structure on the way. Barriers have no measured values. The nearest checks against measurements follow, for r²SCAN+rVV10. The steepest slope of a uniform reversal's energy against its polarisation, in stress-free cells, against alloy films' coercive fields: 4.0 times as large on 9 values (mark 50%). This missed our marks. In clamped AlScN it's 6 times. Films switch by nuclei and moving walls. That slope's relative changes, against those of coercive fields: the changes are 39% off; 12 of 14 go the right way. This met our marks."], "members": [{"member": "Be", "r²SCAN+rVV10": 73.6, "r²SCAN": 82.1, "PBEsol": 82.0, "LDA": 80.1, "HSE06": 92.4}, {"member": "Ca", "r²SCAN+rVV10": 40.5, "r²SCAN": 48.7, "PBEsol": 46.7, "LDA": 42.3, "HSE06": 58.4}, {"member": "Sr", "r²SCAN+rVV10": 67.4, "r²SCAN": 76.2, "PBEsol": 71.0, "LDA": 68.4, "HSE06": 85.0}], "agreement": {"margin": 2.0, "all methods": {"on_each_member's_sign": {"agree": 3, "disagree": 0}, "on_each_pair's_order": {"agree": 3, "disagree": 0}}, "r²SCAN against r²SCAN+rVV10": {"on_each_member's_sign": {"agree": 3, "disagree": 0}, "on_each_pair's_order": {"agree": 3, "disagree": 0}, "mean_difference": 8.5, "mean_absolute_difference_as_percent_of_the_mean_size": 14.0, "mean_absolute_difference_in_changes_between_members_as_percent_of_their_mean_size": 1.8}, "PBEsol against r²SCAN+rVV10": {"on_each_member's_sign": {"agree": 3, "disagree": 0}, "on_each_pair's_order": {"agree": 3, "disagree": 0}, "mean_difference": 6.07, "mean_absolute_difference_as_percent_of_the_mean_size": 10.0, "mean_absolute_difference_in_changes_between_members_as_percent_of_their_mean_size": 14.5}, "LDA against r²SCAN+rVV10": {"on_each_member's_sign": {"agree": 3, "disagree": 0}, "on_each_pair's_order": {"agree": 3, "disagree": 0}, "mean_difference": 3.1, "mean_absolute_difference_as_percent_of_the_mean_size": 5.1, "mean_absolute_difference_in_changes_between_members_as_percent_of_their_mean_size": 16.6}, "HSE06 against r²SCAN+rVV10": {"on_each_member's_sign": {"agree": 3, "disagree": 0}, "on_each_pair's_order": {"agree": 3, "disagree": 0}, "mean_difference": 18.1, "mean_absolute_difference_as_percent_of_the_mean_size": 29.9, "mean_absolute_difference_in_changes_between_members_as_percent_of_their_mean_size": 3.6}}}, {"quantity": "the barrier on the lowest free path found, in meV per formula unit", "methods_and_checks": ["DFT, from structures that the learned potential PET-MAD proposed. Each semilocal functional has its own relaxations, and any other method is a single point on those of r²SCAN+rVV10. A barrier is its top over the starting state, so it leaves out the larger climb from any lower structure on the way. On a free path the rows of atoms needn't reverse in step, so its barrier depends on the cell's size. The main method is r²SCAN+rVV10. The other methods have only the saddle that is highest in the main one. Barriers have no measured values. The nearest checks against measurements follow, for r²SCAN+rVV10. The steepest slope of a uniform reversal's energy against its polarisation, in stress-free cells, against alloy films' coercive fields: 4.0 times as large on 9 values (mark 50%). This missed our marks. In clamped AlScN it's 6 times. Films switch by nuclei and moving walls. That slope's relative changes, against those of coercive fields: the changes are 39% off; 12 of 14 go the right way. This met our marks."], "members": [{"member": "Be", "r²SCAN+rVV10": 51.7, "r²SCAN": 48.2, "PBEsol": 46.8, "LDA": 52.4, "HSE06": 44.1}, {"member": "Ca", "note": "Its rows are in step at its top.", "r²SCAN+rVV10": 38.2, "r²SCAN": 46.6, "PBEsol": 44.8, "LDA": 40.0, "HSE06": 56.6}, {"member": "Sr", "r²SCAN+rVV10": 49.5, "r²SCAN": 45.0, "PBEsol": 43.6, "LDA": 49.1, "HSE06": 40.1}], "agreement": {"margin": 2.0, "all methods": {"on_each_member's_sign": {"agree": 3, "disagree": 0}, "on_each_pair's_order": {"agree": 1, "disagree": 2}}, "r²SCAN against r²SCAN+rVV10": {"on_each_member's_sign": {"agree": 3, "disagree": 0}, "on_each_pair's_order": {"agree": 1, "disagree": 0, "too_close_to_tell": 2}, "mean_difference": 0.133, "mean_absolute_difference_as_percent_of_the_mean_size": 11.8, "mean_absolute_difference_in_changes_between_members_as_percent_of_their_mean_size": 95.6}, "PBEsol against r²SCAN+rVV10": {"on_each_member's_sign": {"agree": 3, "disagree": 0}, "on_each_pair's_order": {"agree": 1, "disagree": 0, "too_close_to_tell": 2}, "mean_difference": -1.4, "mean_absolute_difference_as_percent_of_the_mean_size": 12.5, "mean_absolute_difference_in_changes_between_members_as_percent_of_their_mean_size": 92.6}, "LDA against r²SCAN+rVV10": {"on_each_member's_sign": {"agree": 3, "disagree": 0}, "on_each_pair's_order": {"agree": 3, "disagree": 0}, "mean_difference": 0.7, "mean_absolute_difference_as_percent_of_the_mean_size": 2.1, "mean_absolute_difference_in_changes_between_members_as_percent_of_their_mean_size": 16.3}, "HSE06 against r²SCAN+rVV10": {"on_each_member's_sign": {"agree": 3, "disagree": 0}, "on_each_pair's_order": {"agree": 1, "disagree": 2}, "mean_difference": 0.467, "mean_absolute_difference_as_percent_of_the_mean_size": 25.4, "mean_absolute_difference_in_changes_between_members_as_percent_of_their_mean_size": 205.9}}}, {"quantity": "the polarisation that reverses by the layered hexagonal structure, in μC/cm²", "methods_and_checks": ["DFT, from structures that the learned potential PET-MAD proposed. Each semilocal functional has its own relaxations, and any other method is a single point on those of r²SCAN+rVV10. The nearest checks against measurements follow, for r²SCAN+rVV10. The polarisation, against the remanent one of AlScN, AlBN, AlYN, AlGdN, GaScN and ZnMgO films: 7% off on 15 values (mark 10%); the changes are 37% off; 6 of 6 go the right way. This met our marks."], "members": [{"member": "Be", "r²SCAN+rVV10": 84.4, "r²SCAN": 84.1, "PBEsol": 84.5, "LDA": 86.8}, {"member": "Ca", "r²SCAN+rVV10": 77.3, "r²SCAN": 77.4, "PBEsol": 77.9, "LDA": 79.7}, {"member": "Sr", "r²SCAN+rVV10": 77.1, "r²SCAN": 76.9, "PBEsol": 77.1, "LDA": 79.1}], "agreement": {"margin": 0.3, "all methods": {"on_each_member's_sign": {"agree": 3, "disagree": 0}, "on_each_pair's_order": {"agree": 2, "disagree": 0, "too_close_to_tell": 1}}, "r²SCAN against r²SCAN+rVV10": {"on_each_member's_sign": {"agree": 3, "disagree": 0}, "on_each_pair's_order": {"agree": 2, "disagree": 0, "too_close_to_tell": 1}, "mean_difference": -0.133, "mean_absolute_difference_as_percent_of_the_mean_size": 0.3, "mean_absolute_difference_in_changes_between_members_as_percent_of_their_mean_size": 5.5}, "PBEsol against r²SCAN+rVV10": {"on_each_member's_sign": {"agree": 3, "disagree": 0}, "on_each_pair's_order": {"agree": 2, "disagree": 0, "too_close_to_tell": 1}, "mean_difference": 0.233, "mean_absolute_difference_as_percent_of_the_mean_size": 0.3, "mean_absolute_difference_in_changes_between_members_as_percent_of_their_mean_size": 8.2}, "LDA against r²SCAN+rVV10": {"on_each_member's_sign": {"agree": 3, "disagree": 0}, "on_each_pair's_order": {"agree": 2, "disagree": 0, "too_close_to_tell": 1}, "mean_difference": 2.27, "mean_absolute_difference_as_percent_of_the_mean_size": 2.8, "mean_absolute_difference_in_changes_between_members_as_percent_of_their_mean_size": 5.5}}}]}